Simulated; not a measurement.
{"formula": "Bi12GeO20", "space_group": "I23", "property": "dielectric response", "method": {"name": "r²SCAN perturbation theory, at 0 K", "program": "dft", "known_error": "In our tests of r²SCAN on salts of Pb or Bi, without spin–orbit coupling, the static permittivity was typically 17% from the measured one and up to 68% (12 crystals), and no electronic permittivity under 10 was compared with a measurement."}, "notes": ["The indices and the reflectance, at normal incidence, hold well below the gap and above the vibrations, and the polarisability is by Clausius and Mossotti's relation.", "Tensors have x along a and y in the plane of a and b, and a Born tensor is that of the atom at its site's listed position, with a row for each direction of the field. An element's sites are numbered in the structure's order.", "The listed frequencies are harmonic, at Γ and transverse, with each degenerate set given once. Stability away from Γ wasn't calculated.", "The static permittivity is for a cell that keeps its shape, so it leaves out any part from a piezoelectric strain.", "The remaining notes are on the crystal's structure and ground state.", "With spin–orbit coupling a gap in r²SCAN is usually too narrow, so it needn't be nearer the real one than the gap without."], "caution": "The crystal's structure or ground state is in some doubt; see the notes after the results.", "values": {"static_permittivity": 37.5, "electronic_permittivity": 5.68, "ionic_permittivity": 31.8, "refractive_index": 2.38, "principal_refractive_indices": [2.384, 2.384, 2.384], "birefringence": 0.0, "reflectance_below_the_gap": 0.167, "electronic_polarisability_Å3_per_formula_unit": 77.0, "static_permittivity_tensor": [[37.5, 0, 0], [0, 37.5, 0], [0, 0, 37.5]], "electronic_permittivity_tensor": [[5.68, 0, 0], [0, 5.68, 0], [0, 0, 5.68]], "born_charges_e": [{"site": "Bi", "mean": 4.26, "tensor": [[4.39, -0.05, -0.06], [-0.03, 3.45, -0.23], [0.03, -0.6, 4.94]]}, {"site": "Ge", "mean": 3.27}, {"site": "O1", "mean": -2.64, "tensor": [[-2.64, -0.13, 0.02], [0.02, -2.64, -0.13], [-0.13, 0.02, -2.64]]}, {"site": "O2", "mean": -2.83, "tensor": [[-2.83, 0.68, 0.89], [0.89, -2.83, 0.68], [0.68, 0.89, -2.83]]}, {"site": "O3", "mean": -2.71, "tensor": [[-2.99, -0.92, -0.19], [-0.41, -3.56, -0.15], [-0.09, -0.09, -1.58]]}], "infrared_active_frequencies_cm-1": [45, 50, 56, 88, 98, 103, 112, 120, 129, 169, 189, 204, 231, 272, 302, 337, 358, 381, 459, 488, 526, 571, 604, 674], "permittivity_that_each_adds": [4.34, 3.18, 0.47, 0.0, 4.81, 6.41, 0.31, 3.45, 0.01, 0.14, 0.3, 0.19, 3.17, 0.65, 2.76, 0.0, 0.04, 0.0, 0.91, 0.0, 0.39, 0.06, 0.09, 0.09], "other_optical_frequencies_cm-1": [64, 67, 87, 88, 129, 145, 166, 235, 273, 300, 328, 360, 455, 551, 628, 709], "highest_polar_longitudinal_frequency_cm-1": 687}, "measured": ["The measured static permittivity is 38.7 (quoted by Matusevich, thesis, 2011).", "A static permittivity can change greatly with temperature where a phonon is soft.", "Measured: refractive index 2.55.", "Measured: refractive index 2.54 (single crystal, at 660 nm).", "Measured: static permittivity 40.", "Measured: static permittivity 38.7 (single crystal, 300 K, clamped (constant strain)).", "Measured: static permittivity 38.6 (for longitudinal-wave transducer element)."], "structure": {"cell": {"a": 10.191}, "sites": [["Bi", "24f", 0.0165, 0.1762, 0.6813], ["Ge", "2a", 0, 0, 0], ["O", "8c", 0.1003, 0.1003, 0.1003], ["O", "8c", 0.3049, 0.3049, 0.3049], ["O", "24f", 0.0127, 0.3663, 0.2515]], "relaxed_in": "r²SCAN", "starting_structure": "a measured one from the Crystallography Open Database"}, "ground_state": {"method": "r²SCAN", "program": "dft", "energy_above_hull_meV_per_atom": 0, "magnetic_order": "none"}, "notes_on_the_results": {"notes": ["Of the 31.8 that the ions add to the mean permittivity, 6.41 comes from the vibration at 103 cm⁻¹ (kinetic energy 57% Bi, 29% O and 14% Ge), 4.81 from that at 98 cm⁻¹ (86% Bi and 13% O) and 4.34 from that at 45 cm⁻¹ (94% Bi). The polar vibrations' mean frequency, weighted by what each adds and taken over inverse squares, is 79 cm⁻¹.", "The lowest optical vibration's kinetic energy is 94% Bi, and the highest one's 100% O.", "The remaining notes are on the crystal's structure and ground state.", "The ground state's band edges weren't searched for again with spin–orbit coupling, so its gap with that may be too wide.", "Without spin–orbit coupling, a wide gap in r²SCAN of an oxide of Bi is typically within about 10% of the measured edge of absorption."]}, "run_times": {"this_property": ["r²SCAN DFPT Γ-point phonons, permittivity and Born charges with their ground state (33 atoms, 3×3×3 k-mesh, 4×4×4 k-mesh for the field's response in a reduced basis): 20 min on 16 vCPUs (Intel Xeon)."]}}